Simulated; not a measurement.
{"formula": "Cs3Cd2Br2Cl5", "space_group": "I4/mmm", "property": "orbital make-up of the electronic states", "method": {"name": "r²SCAN+rVV10, with Löwdin's projections of the states", "program": "our DFT code", "known_error": "In our tests on 61 crystals, our DFT code and VASP agreed within 0.05 eV on a centre and 1 point on a share nine times in ten, but another choice of orbitals often changes a share by 10 to 60% of itself, and typically moves a centre by 0.1 eV, or by 0.3 for an early metal's d and 0.7 for a metal's p."}, "notes": ["Our DFT code projects the states on free atoms' orbitals, made orthogonal by Löwdin's method, and our own script averages over energy, so counts and shares are approximate.", "A shell's centre is the mean energy of the middle 80% of its filled states, over all its element's atoms, and its marks are the means around their 10% and 90% points. Its count includes its share of the bonds, so a formally empty shell has one too.", "In our tests against measurement (in arXiv:1505.05245 and arXiv:2007.11150), r²SCAN put the d states of Zn and Cd 1.6 to 3.2 eV too high.", "Energies are from the valence-band top, and states are counted down to −17 eV. A shell may have gaps between its marks, so its centre is a mean and needn't be a level. Weight in a distant band can pull a mark far out, and the centre too.", "The shares of the highest filled and the lowest empty state are means over any states that are degenerate with them. Those within 0.3 eV can differ, since a flatter band nearby can outweigh that state.", "The empty d shell of Cs isn't projected on, so the other atoms' shares take in part of that weight.", "These states are calculated without spin–orbit coupling, which would split Br 4p and Cs 5p.", "The remaining notes are on the crystal's structure and ground state.", "The gap of a halide in r²SCAN+rVV10 is typically 25 to 35% too narrow, by our tests."], "caution": "Some of these results are doubtful; see the notes after them.", "structure": {"cell": {"a": 5.259, "c": 27.724}, "sites": [["Cs", "2a", 0, 0, 0], ["Cs", "4e", 0, 0, 0.1773], ["Cd", "4e", 0, 0, 0.405], ["Br", "4e", 0, 0, 0.3071], ["Cl", "2b", 0, 0, 0.5], ["Cl", "8g", 0, 0.5, 0.0912]], "relaxed_in": "r²SCAN+rVV10", "starting_structure": "a calculated one from the Alexandria database"}, "values": {"filled_shells": {"Cs 5p": {"electrons_per_atom": 6.0, "centre_eV": -6.05, "lower_mark_eV": -6.2, "upper_mark_eV": -5.8}, "Cd 4d": {"electrons_per_atom": 10.0, "centre_eV": -6.74, "lower_mark_eV": -7.0, "upper_mark_eV": -6.2}, "Br 4p": {"electrons_per_atom": 5.7, "centre_eV": -0.58, "lower_mark_eV": -2.0, "upper_mark_eV": -0.2}, "Cl 3p": {"electrons_per_atom": 5.7, "centre_eV": -1.31, "lower_mark_eV": -3.4, "upper_mark_eV": -0.4}}, "shares_within_0.3_eV_of_the_valence_band_top_percent": {"Br 4p": 51, "Cl 3p": 44, "Cd 4d": 3, "the rest": 2}, "shares_within_0.3_eV_of_the_conduction_band_bottom_percent": {"Br 4p": 12, "Cl 3p": 2, "the rest": 86}, "shares_of_the_highest_filled_state_percent": {"Cl 3p": 48, "Br 4p": 43, "Cd 4d": 8, "the rest": 1}, "shares_of_the_lowest_empty_state_percent": {"Br 4p": 11, "the rest": 89}}, "ground_state": {"method": "r²SCAN+rVV10", "program": "our DFT code", "energy_above_hull_meV_per_atom": 0, "magnetic_order": "none"}, "notes_on_the_results": {"notes": ["The highest energy at which Cs 5p holds most of the states is −5.80 eV, and the next band begins 1.15 eV above that.", "The rest of the states lies in shells that aren't named, such as most elements' outer s, or in no orbital, as between the atoms. At the conduction-band bottom it is so large that the named shells are a poor description. Most metals' empty p shells aren't projected on, so their neighbours' counts and shares take in part of that weight."]}, "run_times": {"this_property": ["Our DFT code, r²SCAN+rVV10 single point with density of states (12 atoms, 5×5×5 k-mesh, 11×11×11 k-mesh for the density of states): 41 s on 16 vCPUs (Intel Xeon)."]}}